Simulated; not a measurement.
{"material": "GaTe on HgI₂", "family": "stacked monolayers of unlike semiconductors", "design": {"first": "HgI2", "second": "GaTe"}, "what": "The band offsets of one monolayer on another. The barrier for an electron is the second sheet's conduction edge less the first's, and for a hole the first's valence edge less the second's. Where a sheet's two faces are of different elements, the one named last faces the other sheet. A polar sheet's free structure may be given either way up. No sheet's stability was tested. Structures are Cartesian, in Å.", "method": "The programs are VASP 6.6.1 (our patched build r9) and our DFT code, both without spin polarisation. Each free sheet is relaxed in r²SCAN+rVV10 in VASP, within its structure type, after a rough relaxation in PBEsol. Its band edges against the vacuum are from HSE06 in VASP, plus a shift by spin–orbit coupling. Its r²SCAN edges, which are given for comparison, are also VASP's, without the coupling. For HgI₂, the spin–orbit shift is from r²SCAN in VASP. For GaTe, the spin–orbit shift is from r²SCAN in VASP. A slightly strained common cell gives the spacing, the binding and the dipole that joining makes, which is added to the offsets. The stack is relaxed in r²SCAN+rVV10 in VASP, with no dipole correction, and then in our DFT code, with a dipole correction, to forces of 0.03 eV/Å. Its binding and dipole are from single points in r²SCAN+rVV10 in our DFT code, with a dipole correction and without spin–orbit coupling. The common cell stands for a twisted or incommensurate stack, on which the spacing and binding depend. The sheets' mixing of states and screening of each other are left out, as are excitons, and an alloy is one ordered cell. The check against measurements used only VASP, with spin–orbit shifts from r²SCAN, so the steps in our DFT code are untested against measurement.", "check_against_measurements": {"summary": "No barrier for electrons was scored against a measurement in this family. Five between dichalcogenides of Mo, W or Pt were missed by 0.07 eV on average (Baranowski 2017, Li 2021, Catanzaro 2023, Zhao 2024, Zhang 2025). The one that was found for another sheet, from MoS₂ into BN, is converted from two measurements for holes that disagree (Xing 2020, Huberich 2026), and the calculation is 1.3 eV under their mean. The barrier for holes failed its check, mostly through doubtful measurements that it missed by up to 2.8 eV, as from WSe₂ into SnS₂ (Zribi 2019). It was 0.4 to 0.5 eV too small into BN from three dichalcogenides (Ulstrup 2019, Sushko 2020, Magorrian 2022), and 0.4 too large from MoSe₂ into PbI₂ (Xiao 2020). From WS₂ into GaS it is 0.97 eV, against 0.58 for stoichiometric GaS and 0.92 for a sulphur-poor film (Lu 2021). The least change below is a guess from those misses. No binding energy was checked.", "properties": {"barrier for electrons": {"bar": "unchecked", "least_change_taken_as_resolved": "0.6 eV"}}, "failed": {"barrier for holes": "an error in a change of 1.12 eV, against a bar of 0.35 and 1.07 for predicting no change, mostly through three doubtful measurements among nine"}}, "caution": "Some of these results are doubtful; see the notes after them.", "first": {"name": "HgI2", "formula": "HgI2", "structure_type": "tetrahedra that share corners, as in red HgI₂", "edges_against_the_facing_vacuum_eV": {"r2SCAN": {"valence": -6.409, "conduction": -4.161}, "HSE06": {"valence": -6.797, "conduction": -3.962}, "HSE06_with_spin_orbit_shift": {"valence": -6.471, "conduction": -3.911}}, "edges_in_this_cell's_zone": ["0.04 Å⁻¹ from Γ", "0.04 Å⁻¹ from Γ"], "gap_eV": 2.56, "least_direct_gap_eV": 2.56, "vacuum_rise_from_far_to_facing_side_eV": -0.0, "before_relaxing": {"symbols": ["Hg", "I", "I"], "cell": [[4.357, 0.0, 0.0], [0.0, 4.357, 0.0], [0.0, 0.0, 17.43608]], "positions": [[0.0, 0.0, 8.71804], [2.1785, 0.0, 7.0], [0.0, 2.1785, 10.43608]]}, "relaxed": {"symbols": ["Hg", "I", "I"], "cell": [[4.359202, 0.0, 0.0], [0.0, 4.359202, 0.0], [0.0, 0.0, 17.593845]], "positions": [[0.0, 0.0, 8.796923], [2.179601, 0.0, 7.0], [0.0, 2.179601, 10.593845]]}}, "second": {"name": "GaTe", "formula": "GaTe", "structure_type": "like GaSe, with pairs of bonded cations", "edges_against_the_facing_vacuum_eV": {"r2SCAN": {"valence": -5.518, "conduction": -3.681}, "HSE06": {"valence": -5.756, "conduction": -3.521}, "HSE06_with_spin_orbit_shift": {"valence": -5.625, "conduction": -3.519}}, "edges_in_this_cell's_zone": ["0.13 Å⁻¹ from Γ", "M"], "gap_eV": 2.105, "least_direct_gap_eV": 2.52, "vacuum_rise_from_far_to_facing_side_eV": -0.0, "before_relaxing": {"symbols": ["Te", "Ga", "Ga", "Te"], "cell": [[4.004, 0.0, 0.0], [-2.002, 3.467566, 0.0], [0.0, 0.0, 18.819911]], "positions": [[0.0, 2.31171, 7.0], [0.0, 0.0, 8.189956], [0.0, 0.0, 10.629956], [0.0, 2.31171, 11.819911]]}, "relaxed": {"symbols": ["Te", "Ga", "Ga", "Te"], "cell": [[4.06497, 0.0, 0.0], [-2.032485, 3.520367, 0.0], [0.0, 0.0, 18.949462]], "positions": [[-0.0, 2.346911, 7.0], [-0.0, 0.0, 8.26209], [-0.0, 0.0, 10.687373], [-0.0, 2.346911, 11.949462]]}}, "alignment": "type II, with electrons in HgI₂ and holes in GaTe, 1.78 eV apart", "barriers_from_first_into_second_eV": {"electron": 0.321, "hole": -0.776}, "stack": {"principal_strains": [[0.0042, -0.0197], [0.0209, -0.0041]], "spacing_A": 3.7, "rigid_binding_meV_per_A2": 9.76, "rise_of_second_sheet_by_the_dipole_eV": -0.071, "before_relaxing": {"symbols": ["Hg", "I", "I", "Hg", "I", "I", "Hg", "I", "I", "Hg", "I", "I", "Hg", "I", "I", "Hg", "I", "I", "Hg", "I", "I", "Hg", "I", "I", "Hg", "I", "I", "Hg", "I", "I", "Hg", "I", "I", "Hg", "I", "I", "Hg", "I", "I", "Hg", "I", "I", "Te", "Ga", "Ga", "Te", "Te", "Ga", "Ga", "Te", "Te", "Ga", "Ga", "Te", "Te", "Ga", "Ga", "Te", "Te", "Ga", "Ga", "Te", "Te", "Ga", "Ga", "Te", "Te", "Ga", "Ga", "Te", "Te", "Ga", "Ga", "Te", "Te", "Ga", "Ga", "Te", "Te", "Ga", "Ga", "Te", "Te", "Ga", "Ga", "Te", "Te", "Ga", "Ga", "Te", "Te", "Ga", "Ga", "Te", "Te", "Ga", "Ga", "Te", "Te", "Ga", "Ga", "Te", "Te", "Ga", "Ga", "Te", "Te", "Ga", "Ga", "Te", "Te", "Ga", "Ga", "Te"], "cell": [[12.262482, 0.0, 0.0], [3.570941, 21.356899, 0.0], [0.0, 0.0, 26.170307]], "positions": [[12.40686, 6.101971, 8.796923], [10.910144, 7.627464, 7.0], [10.837955, 4.576478, 10.593845], [9.26905, 3.050986, 8.796923], [7.772334, 4.576478, 7.0], [7.700146, 1.525493, 10.593845], [6.131241, -0.0, 8.796923], [4.634525, 1.525493, 7.0], [8.133278, 19.831406, 10.593845], [12.551237, 12.203942, 8.796923], [11.054521, 13.729435, 7.0], [10.982332, 10.678449, 10.593845], [9.413428, 9.152957, 8.796923], [7.916712, 10.678449, 7.0], [7.844523, 7.627464, 10.593845], [6.275618, 6.101971, 8.796923], [4.778902, 7.627464, 7.0], [4.706714, 4.576478, 10.593845], [3.137809, 3.050986, 8.796923], [1.641093, 4.576478, 7.0], [1.568905, 1.525493, 10.593845], [0.0, 0.0, 8.796923], [10.765766, 1.525493, 7.0], [14.264519, 19.831406, 10.593845], [12.695614, 18.305913, 8.796923], [11.198898, 19.831406, 7.0], [11.12671, 16.78042, 10.593845], [9.557805, 15.254928, 8.796923], [8.061089, 16.78042, 7.0], [7.9889, 13.729435, 10.593845], [6.419996, 12.203942, 8.796923], [4.92328, 13.729435, 7.0], [4.851091, 10.678449, 10.593845], [3.282187, 9.152957, 8.796923], [1.785471, 10.678449, 7.0], [1.713282, 7.627464, 10.593845], [6.564373, 18.305913, 8.796923], [5.067657, 19.831406, 7.0], [4.995468, 16.78042, 10.593845], [3.426564, 15.254928, 8.796923], [14.19233, 16.78042, 7.0], [14.120142, 13.729435, 10.593845], [10.385249, 6.102472, 19.170307], [12.400298, 7.288966, 17.908217], [12.400298, 7.288966, 15.482934], [10.385249, 6.102472, 14.220845], [8.427594, 2.542989, 19.170307], [10.442643, 3.729483, 17.908217], [10.442643, 3.729483, 15.482934], [8.427594, 2.542989, 14.220845], [10.04088, 20.340405, 19.170307], [8.484988, 0.17, 17.908217], [8.484988, 0.17, 15.482934], [10.04088, 20.340405, 14.220845], [12.170719, 16.780921, 19.170307], [14.185769, 17.967416, 17.908217], [14.185769, 17.967416, 15.482934], [12.170719, 16.780921, 14.220845], [10.213064, 13.221438, 19.170307], [12.228114, 14.407933, 17.908217], [12.228114, 14.407933, 15.482934], [10.213064, 13.221438, 14.220845], [8.255409, 9.661955, 19.170307], [10.270459, 10.848449, 17.908217], [10.270459, 10.848449, 15.482934], [8.255409, 9.661955, 14.220845], [6.297755, 6.102472, 19.170307], [8.312804, 7.288966, 17.908217], [8.312804, 7.288966, 15.482934], [6.297755, 6.102472, 14.220845], [4.3401, 2.542989, 19.170307], [6.355149, 3.729483, 17.908217], [6.355149, 3.729483, 15.482934], [4.3401, 2.542989, 14.220845], [5.953386, 20.340405, 19.170307], [4.397494, 0.17, 17.908217], [4.397494, 0.17, 15.482934], [5.953386, 20.340405, 14.220845], [8.083225, 16.780921, 19.170307], [10.098274, 17.967416, 17.908217], [10.098274, 17.967416, 15.482934], [8.083225, 16.780921, 14.220845], [6.12557, 13.221438, 19.170307], [8.14062, 14.407933, 17.908217], [8.14062, 14.407933, 15.482934], [6.12557, 13.221438, 14.220845], [4.167915, 9.661955, 19.170307], [6.182965, 10.848449, 17.908217], [6.182965, 10.848449, 15.482934], [4.167915, 9.661955, 14.220845], [2.21026, 6.102472, 19.170307], [4.22531, 7.288966, 17.908217], [4.22531, 7.288966, 15.482934], [2.21026, 6.102472, 14.220845], [12.515088, 2.542989, 19.170307], [2.267655, 3.729483, 17.908217], [2.267655, 3.729483, 15.482934], [12.515088, 2.542989, 14.220845], [14.128374, 20.340405, 19.170307], [0.31, 0.17, 17.908217], [0.31, 0.17, 15.482934], [14.128374, 20.340405, 14.220845], [3.995731, 16.780921, 19.170307], [6.01078, 17.967416, 17.908217], [6.01078, 17.967416, 15.482934], [3.995731, 16.780921, 14.220845], [14.300558, 13.221438, 19.170307], [4.053125, 14.407933, 17.908217], [4.053125, 14.407933, 15.482934], [14.300558, 13.221438, 14.220845], [12.342904, 9.661955, 19.170307], [2.095471, 10.848449, 17.908217], [2.095471, 10.848449, 15.482934], [12.342904, 9.661955, 14.220845]]}, "relaxed": {"symbols": ["Hg", "I", "I", "Hg", "I", "I", "Hg", "I", "I", "Hg", "I", "I", "Hg", "I", "I", "Hg", "I", "I", "Hg", "I", "I", "Hg", "I", "I", "Hg", "I", "I", "Hg", "I", "I", "Hg", "I", "I", "Hg", "I", "I", "Hg", "I", "I", "Hg", "I", "I", "Te", "Ga", "Ga", "Te", "Te", "Ga", "Ga", "Te", "Te", "Ga", "Ga", "Te", "Te", "Ga", "Ga", "Te", "Te", "Ga", "Ga", "Te", "Te", "Ga", "Ga", "Te", "Te", "Ga", "Ga", "Te", "Te", "Ga", "Ga", "Te", "Te", "Ga", "Ga", "Te", "Te", "Ga", "Ga", "Te", "Te", "Ga", "Ga", "Te", "Te", "Ga", "Ga", "Te", "Te", "Ga", "Ga", "Te", "Te", "Ga", "Ga", "Te", "Te", "Ga", "Ga", "Te", "Te", "Ga", "Ga", "Te", "Te", "Ga", "Ga", "Te", "Te", "Ga", "Ga", "Te"], "cell": [[12.262482, 0.0, 0.0], [3.570941, 21.356899, 0.0], [0.0, 0.0, 26.383813]], "positions": [[12.61432, 6.40819, 9.091697], [11.062061, 7.939967, 7.308717], [11.047478, 4.703178, 10.724809], [9.479301, 3.291579, 8.860887], [7.911835, 4.895772, 7.152258], [7.840476, 1.722596, 10.556643], [6.269855, 0.258706, 8.738268], [4.762649, 1.875951, 6.989544], [8.272113, 20.136751, 10.563447], [12.672012, 12.552089, 9.04414], [11.184595, 13.990502, 7.137136], [11.113892, 11.048925, 10.851471], [9.532871, 9.430752, 9.153608], [8.060134, 10.956855, 7.304638], [8.017494, 7.801991, 10.883785], [6.435864, 6.321536, 9.075437], [4.943019, 7.945031, 7.315766], [4.830506, 4.775056, 10.80842], [3.32655, 3.318304, 8.925539], [1.814068, 4.94106, 7.18448], [1.748298, 1.709638, 10.627749], [0.22163, 0.300744, 8.720487], [10.950175, 1.856416, 6.943836], [14.432477, 20.127662, 10.450181], [12.824991, 18.63331, 8.677352], [11.302539, 20.131869, 6.848974], [11.26047, 17.211709, 10.548948], [9.658332, 15.576304, 8.90093], [8.200352, 17.026717, 6.977835], [8.138313, 14.141575, 10.789043], [6.547929, 12.558416, 9.071057], [5.095888, 13.999103, 7.142726], [5.020749, 11.053591, 10.897512], [3.459101, 9.49173, 9.141391], [1.950327, 10.976853, 7.28488], [1.872098, 7.946243, 10.897908], [6.717737, 18.617581, 8.765645], [5.274184, 20.135229, 6.882844], [5.16679, 17.167276, 10.610883], [3.562626, 15.637288, 8.854345], [14.363649, 17.060878, 6.919972], [14.265277, 14.197137, 10.703339], [10.281635, 5.92633, 19.345658], [12.322532, 7.110072, 18.111031], [12.326169, 7.109013, 15.685348], [10.283711, 5.947445, 14.442049], [8.319817, 2.370042, 19.314829], [10.363695, 3.562069, 18.094705], [10.368726, 3.572167, 15.67056], [8.344062, 2.381635, 14.42235], [9.930475, 20.164321, 19.295321], [8.399445, 0.002189, 18.073778], [8.399941, 0.002596, 15.64854], [9.963718, 20.161867, 14.368703], [12.062168, 16.614269, 19.32605], [14.103094, 17.796749, 18.091154], [14.102779, 17.789, 15.667797], [12.087383, 16.580826, 14.425468], [10.101106, 13.053575, 19.342559], [12.144888, 14.233238, 18.11125], [12.147544, 14.224857, 15.686976], [10.127581, 13.045284, 14.421171], [8.148331, 9.490188, 19.340223], [10.192834, 10.679887, 18.113759], [10.200488, 10.68772, 15.687551], [8.166212, 9.514251, 14.437428], [6.195581, 5.911993, 19.326688], [8.226658, 7.121429, 18.100644], [8.230859, 7.140841, 15.674736], [6.212338, 5.945332, 14.408698], [4.243336, 2.346554, 19.294239], [6.267072, 3.556289, 18.058954], [6.264218, 3.562109, 15.627959], [4.242861, 2.364168, 14.357404], [5.860977, 20.158527, 19.285181], [4.313802, -0.00891, 18.024714], [4.31458, -0.013232, 15.589677], [5.842271, 20.159833, 14.344688], [7.977923, 16.611411, 19.295523], [10.014295, 17.797741, 18.054148], [10.018244, 17.79324, 15.62318], [7.99079, 16.60549, 14.360453], [6.030097, 13.045949, 19.325154], [8.056014, 14.23915, 18.067465], [8.060625, 14.245527, 15.635502], [6.021994, 13.049642, 14.399168], [4.076642, 9.46638, 19.341408], [6.093181, 10.676345, 18.087031], [6.090408, 10.686224, 15.656575], [4.056633, 9.470273, 14.42935], [2.118314, 5.900951, 19.330562], [4.141333, 7.102735, 18.084537], [4.136947, 7.09894, 15.654618], [2.10203, 5.907775, 14.411358], [12.421576, 2.357949, 19.319212], [2.186608, 3.542031, 18.062035], [2.185184, 3.534752, 15.63154], [12.397457, 2.367695, 14.394671], [14.03177, 20.173562, 19.313674], [0.230625, -0.001693, 18.058697], [0.231928, -0.003896, 15.629583], [14.021054, 20.153151, 14.421261], [3.907996, 16.608066, 19.313093], [5.92672, 17.794935, 18.03589], [5.926357, 17.793985, 15.601865], [3.873956, 16.586602, 14.401856], [14.206575, 13.041528, 19.346473], [3.970046, 14.232045, 18.08824], [3.967835, 14.227839, 15.659966], [14.194102, 13.008841, 14.454957], [12.240653, 9.475722, 19.364066], [2.011959, 10.662092, 18.122787], [2.009691, 10.650567, 15.698398], [12.244391, 9.472416, 14.447519]]}}, "notes_on_the_results": {"warnings": ["One barrier is too near zero for this method to settle the type of alignment.", "In this cell HgI₂ ripples by 0.5 Å from crest to trough, in r²SCAN+rVV10. The spacing is between the faces' mean heights, and the binding is against the sheets held in that shape. The cell compresses that sheet, which probably enlarges the ripple."]}, "run_times": ["relaxation in r²SCAN+rVV10, in our DFT code (114 atoms): 63 s on 32 vCPUs (AMD EPYC).", "single point in r²SCAN+rVV10, in our DFT code (114 atoms): 51 s on 32 vCPUs (Intel Xeon).", "single point in r²SCAN+rVV10, in our DFT code, 2 runs (42 to 72 atoms): 27 to 54 s each on 16 vCPUs (AMD EPYC, Intel Xeon)."]}